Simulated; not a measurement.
{"formula": "Ca3Cr3(AsO4)4", "space_group": "P2_1/c", "property": "orbital make-up of the electronic states", "method": {"name": "r²SCAN+U (U = 1 eV on Cr), with Löwdin's projections of the states", "program": "our DFT code", "known_error": "In our tests on eleven compounds of Cr to Ni, VASP's U, which acts on other orbitals than our DFT code's, gave the d states 1 to 9 points more of the valence edge, in one made the lowest empty state another band's, and moved the d states' centre up by up to 0.4 eV and the anion's p down by up to 0.6 in the five where those were compared, while another choice of orbitals often changes a share by 10 to 60% of itself."}, "notes": ["Our DFT code projects the states on free atoms' orbitals, made orthogonal by Löwdin's method, and our own script averages over energy, so counts and shares are approximate.", "A shell's centre is the mean energy of the middle 80% of its filled states, over all its element's atoms, and its marks are the means around their 10% and 90% points. Its count includes its share of the bonds, so a formally empty shell has one too.", "What a shell has below the lowest energy that is counted, as in the 2s bands of N, O and F, is left out, so its count can be short.", "Energies are from the valence-band top, and states are counted down to −12 eV, or −17 for As 4s. A shell may have gaps between its marks, so its centre is a mean and needn't be a level. Weight in a distant band can pull a mark far out, and the centre too.", "The U lowers the filled states of the shell that it acts on and raises the empty ones, so these figures depend on its size.", "The shares of the highest filled and the lowest empty state are means over any states that are degenerate with them. Those within 0.3 eV can differ, since a flatter band nearby can outweigh that state.", "The empty d shell of Ca is projected on for the shares, and not for the counts.", "The d shell of Ca is wide enough to take in part of the neighbours' states, so its weight in the filled states can be too high.", "The remaining notes are on the crystal's structure and ground state.", "In our tests on oxides, the gap in r²SCAN with a U missed measured ones by 0.5 eV on average, and was about as often too wide as too narrow.", "r²SCAN+U can choose the wrong magnetic order, or give one to a crystal that really has none."], "caution": "Some of these results are doubtful; see the notes after them.", "values": {"filled_shells": {"Cr 3d": {"electrons_per_atom": 4.4, "centre_eV": -1.67, "lower_mark_eV": -5.7, "upper_mark_eV": -0.2}, "As 4s": {"electrons_per_atom": 0.5, "centre_eV": -10.54, "lower_mark_eV": -10.9, "upper_mark_eV": -9.3}, "As 4p": {"electrons_per_atom": 1.2, "centre_eV": -6.97, "lower_mark_eV": -7.8, "upper_mark_eV": -4.8}, "O 2p": {"electrons_per_atom": 5.1, "centre_eV": -4.77, "lower_mark_eV": -7.9, "upper_mark_eV": -3.0}}, "shares_within_0.3_eV_of_the_valence_band_top_percent": {"Cr 3d": 78, "O 2p": 16, "As 4p": 1, "the rest": 5}, "shares_within_0.3_eV_of_the_conduction_band_bottom_percent": {"Cr 3d": 18, "O 2p": 15, "As 4s": 10, "As 4p": 1, "Ca 3d": 1, "the rest": 56}, "shares_of_the_highest_filled_state_percent": {"Cr 3d": 76, "O 2p": 18, "As 4p": 1, "the rest": 4}, "shares_of_the_lowest_empty_state_percent": {"O 2p": 13, "As 4s": 11, "Cr 3d": 9, "the rest": 66}}, "structure": {"cell": {"a": 9.178, "b": 5.094, "c": 17.047, "beta": 116.78}, "sites": [["Ca", "2a", 0, 0, 0], ["Ca", "4e", 0.3028, 0.0336, 0.2677], ["Cr", "2d", 0.5, 0, 0.5], ["Cr", "4e", 0.2105, 0.5286, 0.3812], ["As", "4e", 0.0428, 0.5181, 0.158], ["As", "4e", 0.4344, 0.5094, 0.5982], ["O", "4e", 0.0394, 0.6515, 0.6432], ["O", "4e", 0.0999, 0.1488, 0.593], ["O", "4e", 0.1405, 0.5792, 0.8494], ["O", "4e", 0.1918, 0.0417, 0.7621], ["O", "4e", 0.2554, 0.5606, 0.5085], ["O", "4e", 0.4226, 0.1956, 0.9176], ["O", "4e", 0.4352, 0.6167, 0.6898], ["O", "4e", 0.4988, 0.6958, 0.896]], "relaxed_in": "r²SCAN+U (U = 1 eV on Cr)", "starting_structure": "a calculated one from the Materials Project"}, "ground_state": {"method": "r²SCAN+U", "program": "our DFT code", "energy_above_hull_meV_per_atom": 142, "magnetic_order": "antiferromagnetic", "kind_of_order_is_decided_in_this_method": false}, "notes_on_the_results": {"notes": ["The rest of the states lies in shells that aren't named, such as most elements' outer s, or in no orbital, as between the atoms. At the conduction-band bottom it is so large that the named shells are a poor description. Most metals' empty p shells aren't projected on, so their neighbours' counts and shares take in part of that weight.", "The remaining notes are on the crystal's structure and ground state.", "The magnetic order is undecided, since the lowest states are too close to rank with confidence.", "The gap depends on the order: in r²SCAN+U and on the same k-points, another state, with a net moment of 4.0 μB per formula unit, has a gap that is 0.09 eV narrower.", "The electrons with a U may settle in several states, and this is the lowest that a search found in this cell."]}, "run_times": {"this_property": ["Our DFT code, r²SCAN+U single point with density of states, 2 runs (52 atoms, 45 k-points, 264-point k-mesh for the density of states, spin-polarised): 13 to 14 min each on 16 vCPUs (Intel Xeon).", "Of these, the runs added for the analysis of the shells (methods run: r²SCAN+U) used 3.8 vCPU-hours.", "Of these, the runs added for the analysis of the band edges (methods run: r²SCAN+U) used 3.5 vCPU-hours.", "A calculation may also rest on runs that weren't added for it."]}}